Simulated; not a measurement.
{"formula": "CaFe4Sb12", "space_group": "Im-3", "property": "relaxed structure and ground state", "method": {"name": "vdW-DF-cx", "program": "VASP 6.6.1", "in_general": "The crystal is relaxed with density functional theory in VASP, a plane-wave PAW code, using vdW-DF-cx, a nonlocal van der Waals functional, with spin. DFT starts from a learned potential's guess (PET-MAD or PET-OMat) where that lies near the starting structure, and from the starting structure too where the guess goes far. A few collinear magnetic orders are tried wherever a moment survives, and the relaxation keeps the starting symmetry unless such an order lowers it. All this is at 0 K, for perfectly ordered crystals, without zero-point energy, spin–orbit coupling or a Hubbard U. VASP gives the energies, forces and stresses, and our own optimiser moves the atoms and the cell, with the stress corrected for the finite cutoff.", "caveats": ["This functional's exchange is a GGA's, which makes a magnetic insulator's gap far too narrow, or closes it. In our test rev-vdW-DF2 gave NiCl₂ 1.0 eV, where HSE06 gave 4.2."]}, "notes": ["This functional's exchange is a GGA's, which makes a magnetic insulator's gap far too narrow, or closes it. In our test rev-vdW-DF2 gave NiCl₂ 1.0 eV, where HSE06 gave 4.2."], "values": {"volume_Å3_per_atom": 22.13, "density_g_per_cm3": 7.61, "formation_energy_eV_per_atom": -0.188, "band_gap_eV": 0.0, "magnetic_order": "ferromagnetic", "net_spin_moment_μB_per_formula_unit": 1.94, "largest_atomic_spin_moment_μB": 0.55}, "structure": {"cell": {"a": 9.095}, "sites": [["Ca", "2a", 0, 0, 0], ["Fe", "8c", 0.25, 0.25, 0.25], ["Sb", "24g", 0, 0.1619, 0.3344]], "relaxed_in": "vdW-DF-cx", "starting_structure": "a calculated one from the Materials Project", "before_relaxation": {"space_group": "Im-3", "cell": {"a": 9.159}, "sites": [["Ca", "2a", 0, 0, 0], ["Fe", "8c", 0.25, 0.25, 0.25], ["Sb", "24g", 0, 0.1606, 0.3349]]}}, "notes_on_the_results": {"notes": ["Relaxed CaFe₄Sb₁₂: space group Im-3, 17 atoms in the primitive cell, 22.13 Å³ per atom, 7.61 g/cm³", "Neighbours: Ca has 12 Sb at 3.38 Å [distorted icosahedron]. Fe has 6 Sb at 2.53 Å [octahedron, angles 85 to 95°]. Sb has 2 Fe at 2.53 Å (128° apart), 2 Sb at 2.94 and 3.01 Å and 1 Ca at 3.38 Å. The shortest Ca–Fe distance is 3.94 Å.", "Formation energy: −0.188 eV per atom, from fcc Ca (space group Fm-3m), ferromagnetic bcc Fe (space group Im-3m) and rhombohedral Sb (space group R-3m).", "Magnetism: ferromagnetic, with a net moment of 1.94 μB per formula unit (μ₀M = 0.060 T). The moments within atomic spheres, whose radii are about 0.4 of each atom's shortest bond and so grow with it, are Ca −0.03, Fe 0.55 μB.", "This is the lowest state found from ten collinear starts. On the structure relaxed from parallel spins, rougher runs with fewer k-points give the states these energies in meV per Fe, by the share of Fe–Fe pairs that are opposed: parallel, 0; 1/3 at 4.55 Å and 2/3 at 6.43 Å, +9.0; all at 4.55 Å and none at 6.43 Å, +14.8; 1/3 at 4.55 Å and half at 6.43 Å, +16.3. With each relaxed and with the full k-points, the best other state lies 9.6 meV per Fe higher. The list leaves out further states, from +17.7 up.", "Band gap (vdW-DF-cx): none, so it is a metal. The density of states at the Fermi level, averaged over about 0.1 eV, is 0.84 per eV per atom. Its spin polarisation is 97%, in favour of the minority spin. It isn't a half-metal: the majority spin has a gap of 0.33 eV, but the Fermi level lies 0.23 eV below it."]}, "run_times": {"this_calculation": ["VASP, vdW-DF-cx single point, 15 runs: from 74 s (17 atoms, 4×4×4 k-mesh, light settings) to 50 min (34 atoms, 54 k-points, spin-polarised) on 32 vCPUs, summing to 4.1 h.", "The learned potential PET-OMat, finite-difference Hessian to precondition DFT's relaxation, 4 runs: from 10 s (17 atoms) to 15 s (34 atoms) on 4 vCPUs (AMD EPYC), summing to 49 s.", "VASP, vdW-DF-cx relaxation, 4 runs (spin-polarised): from 12 min (17 atoms, 4×4×4 k-mesh, 4 steps) to 5.3 h (34 atoms, 54 k-points, 3 steps) on 32 vCPUs, summing to 13 h.", "VASP, vdW-DF-cx single point with band energies (17 atoms, 108 k-points, bands at 34 k-points, spin-polarised): 34 min on 32 vCPUs (Intel Xeon).", "Together these used 548 vCPU-hours."]}}